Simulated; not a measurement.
{"molecule": "Lu(OH)2", "what": "How dihydroxolutetium ionises, takes up an electron and breaks into ions, in the gas", "formula": "H2LuO2", "ligands": {"OH": "hydroxo"}, "about": "Each species is calculated as one molecule in vacuum, in its lowest form found. Molecules are chosen to fill series, and some have never been made.", "series": ["The ions of M(OH)2, in the gas", "The ions of LuX2, in the gas", "The ions of Lu(OH)ₙ, in the gas", "Ions by the loss of OH from M(OH)2, in the gas", "Ions by the loss of X from LuX2, in the gas", "Ions by the loss of OH from Lu(OH)ₙ, in the gas"], "method": {"program": "PySCF 2.15.1, with density fitting. Our own code converges most of its orbitals, by direct minimisation, moves the atoms, and does some of its sums in a faster order.", "structures": "Relaxed in ωB97X-D3(BJ) and def2-TZVP (def2-SVP on C and H past 12 atoms), with core potentials beyond Kr, and with diffuse s and p functions for an anion. Differences of its forces gave the harmonic vibrations. Hirshfeld's charges and spins rest on spherical, spin-restricted Hartree–Fock atoms in their ground configurations, with fractional fillings.", "search": "A neutral's shapes, conformers and spins were searched with the learned potential OrbMol-v2, and then with DFT. Each ion was relaxed in its likely spins, first in def2-SVP, from the neutral's structure, from forms that the potential proposed and, with up to 8 atoms, from stretched and bent ones. It's the lowest form that any start reached, even if its bonds changed. Other isomers weren't searched for, and may lie lower.", "energies": "Differences of single points on those structures, with all electrons and scalar relativity (X2C), in x2c-TZVPPall with diffuse s, p and d functions (on H, x2c-TZVPall with a diffuse s). Each electronic state is the lowest found in ωB97X-D3(BJ), and the other methods start from it. Open shells are unrestricted, and so is a singlet where that was found to lower it. The main method is ωB97M-V, whose VV10 term is added after convergence, and B2GP-PLYP is a double hybrid. Each species has the spin that is lowest in ωB97M-V, unless all three other functionals put another lower. PBE0, and r²SCAN more so, tend to spread a hole or an extra electron too widely, which makes such ions too stable. An anion counts only if it holds its electron, in ωB97M-V and at its own structure, since the energy of one that doesn't depends on the basis.", "CCSD(T)": "On BHandHLYP's determinant of the same state, in x2c-QZVPPall with diffuse s to f functions (on H, x2c-TZVPPall with diffuse s and p). The empty orbitals are cut to the natural ones with fillings over about 10⁻⁴, and MP2 adds the rest. The valence is correlated, with the outer core of groups 1 to 12 and the filled d shell of groups 13 and 14. It isn't extrapolated to a complete basis.", "shared_terms": "Every method's value includes the same spin–orbit shift, from two-component X2C with Boettger's screening, in a split-valence basis, with 30% exact and 70% non-collinear Slater exchange, whose spin part is scaled where a transition metal's spin would otherwise change. In tests that scaling itself lowered a state by up to 0.14 eV (2% of an ionisation energy), and which states had it isn't recorded. The shift can also miss much of a degenerate level's lowering, which matters most in small radicals of heavy metals. Adiabatic values and thresholds are for 0 K, with the same unscaled zero-point energies. Vertical ones have none. An affinity is positive where the anion lies below the neutral.", "neutrals_whose_search_was_refined_in_PBE0-D3(BJ)_in_dft": ["Lu(OH)2", "OH"]}, "checks_against_measurements": ["On 24 measured vertical ionisation energies of transition metals' compounds (d⁰ and d¹⁰ halides and oxides, metallocenes and two carbonyls), ωB97M-V is off by a mean of 0.22 eV (2.3%), which passes the limit of 5% that was set beforehand, as do its trends. It had no case like this one, so this counts as unchecked.", "On 23 measured adiabatic ionisation energies of transition metals' compounds (small oxides, carbonyls, Cp compounds and three monofluorides), ωB97M-V is off by a mean of 0.22 eV (2.9%), which passes the limit of 5% that was set beforehand, as do its trends. It had no case like this one, so this counts as unchecked.", "On 36 measured adiabatic electron affinities of transition metals' compounds (mostly oxides and carbonyls, with only two halides), ωB97M-V is off by a mean of 0.20 eV (9.8%), which passes the limit of 12% that was set beforehand, as do its trends. It had no case like this one, so this counts as unchecked.", "On 14 measured vertical detachment energies (two thirds of them of metal halides' closed-shell anions), ωB97M-V is off by a mean of 0.13 eV (2.7%), but that is too few to judge. It gave no value for 1 more. Its mean signed error is -2.0%, and its largest is 0.22 eV. Its differences between related molecules are 17% off, and 5 of the 5 that are clearly not zero have the right sign. The other methods' mean errors are PBE0-D3(BJ) 11.1% on 14, r²SCAN-D4 15.0% on 14, B2GP-PLYP-D3(BJ) 5.4% on 14, CCSD(T) 1.2% on 14.", "On 16 measured thresholds of dissociative ionisation (of halomethanes, three hydrides and three carbonyls), ωB97M-V is off by a mean of 0.25 eV (2.1%), which passes the limit of 3% that was set beforehand, as do its trends. It had no case like this one, so this counts as unchecked.", "Vertical affinities and the other thresholds have no check of their own."], "check_of_the_search": "120 of these molecules, of up to 25 atoms, were drawn at random and calculated again from other starts, with twice the search. Of 63 main-group ones, 59 kept their ionisation energies and adiabatic affinity within 0.05 eV (about 0.5% of an ionisation energy), and in 1 a value changed by over 0.2 eV or only one search found the ion. Of 57 with a transition metal, 54 kept their ionisation energies and adiabatic affinity within 0.05 eV (about 0.5% of an ionisation energy), and in none a value changed by over 0.2 eV or only one search found the ion.", "check_in_a_second_code": "Psi4 1.11 repeated ωB97M-V's single points for 56 small molecules drawn at random, from its own first guess and with no search for the electronic state. Of 99 adiabatic ionisation energies and affinities, 88 agree within 0.02 eV (about 0.2% of an ionisation energy, or 1% of an affinity), and 9 differ by over 0.1 eV. In 8 of those Psi4's total energies are the higher, as they would be if it stopped in a higher state. The median difference is 0.3 meV. ", "ionisation": {"vertical_ionisation_energy": {"eV": {"ωB97M-V": 6.09, "PBE0-D3(BJ)": 6.21, "r²SCAN-D4": 6.2, "B2GP-PLYP-D3(BJ)": 6.15, "CCSD(T)": 6.08}, "agreement": "They agree on its sign, and span 0.13 eV (2% of ωB97M-V's).", "of_which_eV": {"spin–orbit": 0.0}}, "adiabatic_ionisation_energy": {"eV": {"ωB97M-V": 6.03, "PBE0-D3(BJ)": 6.11, "r²SCAN-D4": 6.09, "B2GP-PLYP-D3(BJ)": 6.11, "CCSD(T)": 6.07}, "agreement": "They agree on its sign, and span 0.08 eV (1% of ωB97M-V's).", "of_which_eV": {"zero-point": 0.04, "spin–orbit": 0.0}}, "the_ion's_relaxation_from_the_neutral's_structure_in_ωB97M-V_eV": -0.1, "the_orbital_that_is_emptied_in_ωB97M-V": {"percent_on": {"Lu 6s": 74, "Lu 5d": 8, "beyond the free atoms' filled and partly filled shells": 15}, "rms_radius_Å": 2.0, "without_that_electron_it_is_a": "singlet"}}, "attachment": {"vertical_electron_affinity": {"eV": {"ωB97M-V": 0.85, "PBE0-D3(BJ)": 0.76, "r²SCAN-D4": 0.68, "B2GP-PLYP-D3(BJ)": 0.77, "CCSD(T)": 0.93}, "agreement": "They agree on its sign, and span 0.25 eV (29% of ωB97M-V's).", "of_which_eV": {"spin–orbit": 0.0}}, "adiabatic_electron_affinity": {"eV": {"ωB97M-V": 0.94, "PBE0-D3(BJ)": 0.82, "r²SCAN-D4": 0.73, "B2GP-PLYP-D3(BJ)": 0.87, "CCSD(T)": 1.05}, "agreement": "They agree on its sign, and span 0.32 eV (34% of ωB97M-V's).", "of_which_eV": {"zero-point": 0.06, "spin–orbit": 0.0}}, "anion's_vertical_detachment_energy": {"eV": {"ωB97M-V": 0.94, "PBE0-D3(BJ)": 0.84, "r²SCAN-D4": 0.76, "B2GP-PLYP-D3(BJ)": 0.85, "CCSD(T)": 1.01}, "agreement": "They agree on its sign, and span 0.25 eV (27% of ωB97M-V's).", "of_which_eV": {"spin–orbit": 0.0}}, "the_ion's_relaxation_from_the_neutral's_structure_in_ωB97M-V_eV": -0.04, "the_extra_electron's_orbital_in_the_relaxed_anion_in_ωB97M-V": {"percent_on": {"Lu 6s": 71, "Lu 5d": 6, "beyond the free atoms' filled and partly filled shells": 19}, "rms_radius_Å": 2.6, "without_that_electron_it_is_a": "doublet"}}, "breaking": {"a_threshold_is": "The least energy that an electron has to bring, for two parts at rest in their lowest forms. An ion can appear later than that, since no barrier or rate of breaking is calculated, and attachment happens only at the molecule's resonances, which aren't calculated either. A negative threshold means that the step gives out energy. To break a bond into neutrals or an ion pair, an electron usually has to excite the molecule first, which can take several eV more than the energy given. Only the breaks that are listed were calculated, and another, such as one within a ligand or the loss of H2 or HX, may need less.", "breaks": [{"parts": [{"species": "Lu(OH)", "name": "hydroxolutetium", "spins": {"Lu(OH)": "singlet", "Lu(OH)⁺": "doublet"}, "in_ωB97M-V_eV": {"adiabatic ionisation energy": 6.77}, "notes": ["The lowest form found of Lu(OH)⁻ doesn't hold its electron in ωB97M-V."]}, {"species": "OH", "name": "hydroxyl radical", "spins": {"OH": "doublet", "OH⁺": "triplet", "OH⁻": "singlet"}, "in_ωB97M-V_eV": {"adiabatic ionisation energy": 12.98, "adiabatic electron affinity": 1.7}}], "thresholds": [{"bond dissociation energy at 0 K": "Lu(OH)2 → Lu(OH) + OH", "eV": {"ωB97M-V": 4.36, "PBE0-D3(BJ)": 4.5, "r²SCAN-D4": 4.8, "B2GP-PLYP-D3(BJ)": 4.48, "CCSD(T)": 4.43}, "agreement": "They agree on its sign, and span 0.44 eV (10% of ωB97M-V's).", "of_which_eV": {"zero-point": -0.11, "spin–orbit": 0.01}}, {"dissociative ionisation": "e⁻ + Lu(OH)2 → Lu(OH)⁺ + OH + 2 e⁻", "eV": {"ωB97M-V": 11.13, "PBE0-D3(BJ)": 11.02, "r²SCAN-D4": 11.19, "B2GP-PLYP-D3(BJ)": 11.06, "CCSD(T)": 11.09}, "agreement": "They agree on its sign, and span 0.17 eV (2% of ωB97M-V's).", "of_which_eV": {"zero-point": -0.09, "spin–orbit": 0.01}, "dissociation_energy_of_Lu(OH)2⁺_into_these_in_ωB97M-V_eV": 5.1}, {"dissociative ionisation": "e⁻ + Lu(OH)2 → Lu(OH) + OH⁺ + 2 e⁻", "eV": {"ωB97M-V": 17.34, "PBE0-D3(BJ)": 17.45, "r²SCAN-D4": 17.79, "B2GP-PLYP-D3(BJ)": 17.41, "CCSD(T)": 17.35}, "agreement": "They agree on its sign, and span 0.45 eV (3% of ωB97M-V's).", "of_which_eV": {"zero-point": -0.15, "spin–orbit": 0.01}, "dissociation_energy_of_Lu(OH)2⁺_into_these_in_ωB97M-V_eV": 11.31}, {"dissociative attachment": "e⁻ + Lu(OH)2 → Lu(OH) + OH⁻", "eV": {"ωB97M-V": 2.66, "PBE0-D3(BJ)": 2.92, "r²SCAN-D4": 3.18, "B2GP-PLYP-D3(BJ)": 2.74, "CCSD(T)": 2.65}, "agreement": "They agree on its sign, and span 0.53 eV (20% of ωB97M-V's).", "of_which_eV": {"zero-point": -0.11, "spin–orbit": 0.01}, "dissociation_energy_of_Lu(OH)2⁻_into_these_in_ωB97M-V_eV": 3.6}, {"ion pair": "e⁻ + Lu(OH)2 → Lu(OH)⁺ + OH⁻ + e⁻", "eV": {"ωB97M-V": 9.42, "PBE0-D3(BJ)": 9.44, "r²SCAN-D4": 9.57, "B2GP-PLYP-D3(BJ)": 9.32, "CCSD(T)": 9.31}, "agreement": "They agree on its sign, and span 0.26 eV (3% of ωB97M-V's).", "of_which_eV": {"zero-point": -0.09, "spin–orbit": 0.01}}]}], "notes": ["In ωB97M-V the lowest dissociative ionisation here is e⁻ + Lu(OH)2 → Lu(OH)⁺ + OH + 2 e⁻, at 11.13 eV. It's the lowest in the other methods too."]}, "structures": [{"species": "Lu(OH)2", "spin": "doublet", "⟨S²⟩_in_ωB97M-V": 0.75, "in_ωB97X-D3(BJ)": {"parts": [{"part": "Lu", "count": 1, "Hirshfeld_charge_e": 0.6, "Hirshfeld_spin": 0.96}, {"part": "OH", "count": 2, "distances_Å": {"Lu–O": 1.968}, "Hirshfeld_charge_e": -0.3, "Hirshfeld_spin": 0.02}], "angles_degrees": {"O–Lu–O": [123]}, "zero_point_energy_eV": 0.672, "harmonic_wavenumbers_cm⁻¹": "116 323 369 371 387 611 643 4012 4013", "atoms_Å": "Lu 0.000 0.000 0.000; O 0.955 -1.720 -0.079; H 1.592 -2.427 -0.043; O 0.842 1.676 0.599; H 1.432 2.353 0.916"}}, {"species": "Lu(OH)2⁺", "spin": "singlet", "starts_relaxed": {"by the learned potential": 26, "by DFT": 5}, "in_ωB97X-D3(BJ)": {"parts": [{"part": "Lu", "count": 1, "Hirshfeld_charge_e": 1.4}, {"part": "OH", "count": 2, "distances_Å": {"Lu–O": 1.908}, "Hirshfeld_charge_e": -0.2}], "angles_degrees": {"O–Lu–O": [118]}, "zero_point_energy_eV": 0.712, "harmonic_wavenumbers_cm⁻¹": "147 440 501 520 534 707 739 3946 3951", "atoms_Å": "Lu 0.000 0.000 0.000; O 0.979 -1.638 0.026; H 1.647 -2.315 0.133; O 0.870 1.569 0.648; H 1.492 2.202 1.009"}}, {"species": "Lu(OH)2⁻", "spin": "singlet", "spins_relaxed": ["singlet", "triplet"], "starts_relaxed": {"by the learned potential": 44, "by DFT": 8}, "in_ωB97X-D3(BJ)": {"parts": [{"part": "Lu", "count": 1, "Hirshfeld_charge_e": -0.24}, {"part": "OH", "count": 2, "distances_Å": {"Lu–O": 2.012}, "Hirshfeld_charge_e": -0.38}], "angles_degrees": {"O–Lu–O": [122]}, "zero_point_energy_eV": 0.615, "harmonic_wavenumbers_cm⁻¹": "88 114 191 205 211 535 556 4012 4016", "atoms_Å": "Lu 0.000 0.000 0.000; O 0.793 -1.815 0.357; H 1.214 -2.617 0.650; O 0.266 1.537 1.277; H 0.517 2.092 2.008"}}], "run_times": ["ωB97X-D3(BJ) relaxations of a neutral species, with its vibrations, and its single points in four functionals and with spin–orbit coupling, and its ions at that structure, its Hartree–Fock orbitals and its dipole in small fields, in PySCF, 3 runs (2 to 5 atoms): 21 to 688 s each on 4 vCPUs (AMD EPYC).", "CCSD(T) in a quadruple-zeta basis, in PySCF, 3 runs (5 atoms): 69 to 351 s each on 8 vCPUs (AMD EPYC, Intel Xeon).", "search over the ions' shapes, conformers and spins, with the learned potential OrbMol-v2, 2 runs (3 to 5 atoms): 16 to 22 s each on 4 vCPUs (AMD EPYC).", "ωB97X-D3(BJ) relaxations of a cation, with its vibrations, and its single points in four functionals and with spin–orbit coupling, in PySCF, 3 runs (2 to 5 atoms): 16 to 468 s each on 4 vCPUs (AMD EPYC).", "ωB97X-D3(BJ) relaxations of an anion, with its vibrations, and its single points in four functionals and with spin–orbit coupling, in PySCF, 2 runs (2 to 5 atoms): 16 to 840 s each on 4 vCPUs (AMD EPYC).", "search over shapes, conformers and spins, with the learned potential OrbMol-v2 (3 atoms): 15 s on 4 vCPUs (AMD EPYC).", "CCSD(T) in a quadruple-zeta basis, in PySCF, 5 runs (2 to 3 atoms): 8 to 101 s each on 4 vCPUs (AMD EPYC).", "ωB97X-D3(BJ) relaxations of an anion, in PySCF (3 atoms): 471 s on 4 vCPUs (AMD EPYC)."]}